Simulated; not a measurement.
{"formula": "MgHgO2", "space_group": "R-3m", "property": "band gap", "method": {"name": "HSE06, without phonons or spin–orbit coupling, but for the values that name the coupling", "program": "dft", "known_error": "In our tests on 150 semiconductors to which it gave 1 to 4 eV, HSE06 missed the measured gap by 0.3 eV on average, and was up to about 1 eV too narrow in ionic ones."}, "notes": ["HSE06's band edges were sought on its k-mesh, at points where the ground state's bands lie at or near their edges, and where its own levels pointed to a narrower gap. So a place that symmetry doesn't fix is usually taken from those bands, and is only rough.", "The change that spin–orbit coupling makes to the gap is from HSE06 made self-consistent with it.", "In our tests on 16 gaps under 4 eV, HSE06 with the coupling was 0.2 eV narrower than measured on average, and it can be 1 eV narrower in an ionic crystal.", "Coordinates of k are in the reciprocal axes of the conventional cell."], "values": {"band_gap_eV": 3.21, "gap_type": "indirect", "valence_top_at": "zone-boundary point k = (0, 0, 1.5)", "conduction_bottom_at": "near k = (0.47, 0, 1.11)", "least_direct_gap_eV": 3.68, "least_direct_gap_at": "near k = (0, 0.47, 1.48)", "band_gap_with_spin_orbit_eV": 3.1, "least_direct_gap_with_spin_orbit_eV": 3.61}, "structure": {"cell": {"a": 3.199, "c": 18.041}, "sites": [["Mg", "3a", 0, 0, 0], ["Hg", "3b", 0, 0, 0.5], ["O", "6c", 0, 0, 0.3905]], "relaxed_in": "r²SCAN", "starting_structure": "a calculated one, made by putting other elements into a structure from the Materials Project or the Crystallography Open Database and relaxing it with the learned potential PET-OMat"}, "ground_state": {"method": "r²SCAN", "program": "dft", "energy_above_hull_meV_per_atom": 0, "band_gap_eV": 2.4, "band_gap_with_spin_orbit_eV": 2.27, "magnetic_order": "none"}, "run_times": {"this_property": ["HSE06 single point with band energies, 2 runs (4 atoms, bands at 3 k-points): 9 s (196 k-points) and 13 s (81 k-points) on 16 vCPUs (AMD EPYC).", "HSE06+SOC single point with band energies (4 atoms, 81 k-points, bands at 3 k-points): 19 s on 16 vCPUs (AMD EPYC).", "Together these used 11 vCPU-minutes."]}}